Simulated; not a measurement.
{"formula": "MnCoRhGe", "space_group": "F-43m", "property": "orbital make-up of the electronic states", "method": {"name": "r²SCAN, with Löwdin's projections of the states", "program": "our DFT code", "known_error": "In our tests on 61 crystals, our DFT code and VASP agreed within 0.05 eV on a centre and 1 point on a share nine times in ten, but another choice of orbitals often changes a share by 10 to 60% of itself, and typically moves a centre by 0.1 eV, or by 0.3 for an early metal's d and 0.7 for a metal's p."}, "notes": ["Our DFT code projects the states on free atoms' orbitals, made orthogonal by Löwdin's method, and our own script averages over energy, so counts and shares are approximate.", "A shell's centre is the mean energy of the middle 80% of its filled states, over all its element's atoms, and its marks are the means around their 10% and 90% points. Its count includes its share of the bonds, so a formally empty shell has one too.", "Energies are from the Fermi level, and states are counted down to −12 eV, or −17 for Ge 4s and Ge 4p. A shell may have gaps between its marks, so its centre is a mean and needn't be a level. Weight in a distant band can pull a mark far out, and the centre too.", "Densities of states are of both spins, and are converged to about 5%, except beside narrow peaks and in dips. Those at the Fermi level are averaged over about 0.1 eV, so beside a steep edge they take in its tail.", "The rest of the states lies in shells that aren't named, such as most elements' outer s, or in no orbital, as between the atoms. Most metals' empty p shells aren't projected on, so their neighbours' counts and shares take in part of that weight.", "The remaining notes are on the crystal's structure and ground state.", "r²SCAN puts the magnetic metals Cr, Fe and Co too low in energy beside many of their compounds, so one that has been made can seem unstable, most of all where that element is among its competing phases.", "r²SCAN can give a metal moments that are too large, or that the real one lacks, and can choose the wrong order."], "values": {"filled_shells": {"Mn 3d": {"electrons_per_atom": 5.7, "centre_eV": -2.6, "lower_mark_eV": -4.8, "upper_mark_eV": -0.9}, "Co 3d": {"electrons_per_atom": 7.9, "centre_eV": -2.03, "lower_mark_eV": -4.2, "upper_mark_eV": -0.9}, "Rh 4d": {"electrons_per_atom": 8.4, "centre_eV": -3.23, "lower_mark_eV": -5.5, "upper_mark_eV": -1.2}, "Ge 4s": {"electrons_per_atom": 1.4, "centre_eV": -10.04, "lower_mark_eV": -11.1, "upper_mark_eV": -5.0}, "Ge 4p": {"electrons_per_atom": 3.1, "centre_eV": -4.58, "lower_mark_eV": -6.6, "upper_mark_eV": -1.4}}, "states_at_the_fermi_level_per_eV_per_atom": 0.27, "mean_states_per_eV_per_atom_in_ranges_from_the_fermi_level": {"−1.5 to 0 eV": 1.05, "−0.3 to 0 eV": 0.31, "0 to 0.3 eV": 0.24, "0 to 1.5 eV": 0.38}, "shares_at_the_fermi_level_percent": {"Rh 4d": 28, "Mn 3d": 21, "Co 3d": 20, "Ge 4p": 18, "Ge 4s": 2, "the rest": 12}, "states_at_the_fermi_level_per_eV_per_atom_of_its_element": {"Mn 3d": 0.22, "Co 3d": 0.21, "Rh 4d": 0.3, "Ge 4s": 0.023, "Ge 4p": 0.19}}, "structure": {"cell": {"a": 5.894}, "sites": [["Mn", "4a", 0, 0, 0], ["Co", "4c", 0.25, 0.25, 0.25], ["Rh", "4d", 0.75, 0.75, 0.75], ["Ge", "4b", 0.5, 0.5, 0.5]], "relaxed_in": "r²SCAN", "starting_structure": "a calculated one from the Materials Cloud three-dimensional crystals database, as copied in the data set Massive Atomic Diversity"}, "ground_state": {"method": "r²SCAN", "program": "our DFT code", "energy_above_hull_meV_per_atom": 24, "magnetic_order": "ferromagnetic"}, "notes_on_the_results": {"notes": ["Within 1.5 eV of the Fermi level the density of states, per eV and atom and averaged over about 0.1 eV, is highest (2.48) at −1.30 eV. It stays above half of that from −1.43 to −0.88 eV. Within 1.5 eV of the Fermi level it is lowest (0.17) at +1.00 eV.", "The remaining notes are on the crystal's structure and ground state.", "The crystal lies 24 meV per atom above another structure of this formula, one from our own calculations in space group P4/nmm."]}, "run_times": {"this_property": ["Our DFT code, r²SCAN single point with density of states (4 atoms, 10×10×10 k-mesh, 19×19×19 k-mesh for the density of states, spin-polarised): 22 s on 4 vCPUs (AMD EPYC)."]}}